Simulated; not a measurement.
{"formula": "Ag2ZnF6", "space_group": "P2_1/c", "property": "effective masses", "method": {"name": "r²SCAN without spin–orbit coupling or phonons, as the bare bands' conductivity masses, averaged over each edge's carriers at 300 K", "program": "The DFT code and BoltzTraP2 26.3.1"}, "notes": ["A carrier's mass is the harmonic mean over directions.", "The distance to the next band is the least at one k-point, among the states within 0.1 eV of the edge.", "Spin–orbit coupling splits a degenerate valence top, and can make the holes' density-of-states mass lighter.", "The moments are held in their order, which a real crystal may have lost at 300 K. Another order, even of nearly the same energy, can halve or double a heavy mass.", "Values are capped at 50 mₑ. A heavier mass is only rough, and the interpolation's noise can make it far too light.", "The remaining notes are on the crystal's structure and ground state.", "r²SCAN can choose the wrong magnetic order, or give one to a crystal that really has none."], "caution": "Some of these results are doubtful; see the notes after them.", "values": {"electron_mass_mₑ": 13, "electron_masses_by_direction_mₑ": {"along b": 5.8, "at 18° from [10−1]": 25, "at 20° from [101]": "over 50"}, "electron_density_of_states_mass_mₑ": 15, "effective_density_of_conduction_states_at_300_K_per_cm3": 1.4e+21, "distance_to_the_next_conduction_band_of_its_spin_eV": 0.0, "hole_mass_mₑ": 19, "hole_masses_by_direction_mₑ": {"along b": 8.8, "at 2° from c": 34, "at 2° from the normal to the bc plane": "over 50"}, "hole_density_of_states_mass_mₑ": 19, "effective_density_of_valence_states_at_300_K_per_cm3": 2e+21, "distance_to_the_next_valence_band_of_its_spin_eV": 0.0}, "structure": {"cell": {"a": 5.507, "b": 5.167, "c": 10.424, "beta": 118.04}, "sites": [["Ag", "4e", 0.3049, 0.0658, 0.8128], ["Zn", "2a", 0, 0, 0], ["F", "4e", 0.0221, 0.2398, 0.363], ["F", "4e", 0.262, 0.695, 0.4555], ["F", "4e", 0.3526, 0.1478, 0.1827]], "relaxed_in": "r²SCAN", "starting_structure": "a calculated one from the Alexandria database"}, "ground_state": {"method": "r²SCAN", "program": "dft", "energy_above_hull_meV_per_atom": 70, "magnetic_order": "antiferromagnetic"}, "notes_on_the_results": {"notes": ["Electrons: 5.77 mₑ along b, 25.1 at 18° from [10−1] and 77 at 20° from [101], with a harmonic mean of 13.3. Their density-of-states mass, with all bands and valleys, is 14.5 mₑ. At the edge's own wavevector, the next band of its spin lies 0.03 eV higher. Among the states within 0.1 eV of the edge, that vertical distance falls to zero.", "Holes: 8.82 mₑ along b, 34.4 at 2° from c and 69 at 2° from the normal to the bc plane, with a harmonic mean of 19.1. Their density-of-states mass, with all bands and valleys, is 18.8 mₑ. Two bands of one spin meet at the edge, to within 5 meV.", "The gap of these bands, 1.03 eV, is well under HSE06's, 2.83, so their edges may be other states than the real ones, or have other shapes.", "The magnetic cell is twice as large as the crystal's primitive cell. That folds the bands, so the next band can be the same one, brought from another wavevector.", "The remaining notes are on the crystal's structure and ground state.", "Without a U, the gap in r²SCAN of a compound with moments on an open d shell can be several times too narrow."], "on_the_method": {"known_error": "We have no test on magnets or on bands as narrow as its electrons' and holes', whose masses depend strongly on the functional, and whose real carriers often hop as small polarons."}}, "run_times": {"this_property": ["r²SCAN single point with band energies, 9 runs (36 atoms, 80 k-points, spin-polarised): from 24 s (bands at 2 k-points) to 2.1 min (bands at 160 k-points) on 16 vCPUs (AMD EPYC), summing to 12 min.", "BoltzTraP2, band interpolation and Boltzmann transport (36 atoms, 28 bands, 264 irreducible k-points): 9 s on 4 vCPUs (AMD EPYC).", "Together these used 3.2 vCPU-hours."]}}